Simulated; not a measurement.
{"formula": "Ca2Ge7O16", "space_group": "P-4b2", "property": "surface energy and band edges", "of": {"face": "(1 0 0)", "termination": "O, with O at 0.17 Å and Ge at 0.53 Å beneath it as cut"}, "method": {"name": "r²SCAN on a slab, with HSE06 for the band edges that are marked so", "program": "dft", "known_error": "In our tests on ten faces, ionisation energies were on average 0.4 eV off in HSE06 and 0.8 in r²SCAN, and up to 1.1 and 1.7 too low (MgO), and seven faces' affinities 0.3 and 0.4 eV off on average, and up to 0.9 and 1.2; the surface energy is untested."}, "notes": ["The band edges are the crystal's own, and leave out the face's states in the gap.", "The cut breaks 7.6 Ca–O (2.31 to 2.93 Å) and 7.6 Ge–O (1.75 to 1.89 Å) bonds per nm², for the two new faces together.", "The slab is bare and stoichiometric. A learned potential (PET-OMat) chose its cut and starting positions, from which r²SCAN relaxed it, with its middle held. A reconstruction may have been missed.", "The remaining notes are on the crystal's structure and ground state.", "The gap in r²SCAN is typically 20 to 30% too narrow, by our tests."], "caution": "Some of these results are doubtful; see the notes after them.", "values": {"surface_energy_J_per_m2": 1.41, "ionisation_energy_eV": 8.13, "electron_affinity_eV": 4.27, "ionisation_energy_hse06_eV": 9.01, "electron_affinity_hse06_eV": 3.96, "gap_at_face_eV": 2.37, "filled_surface_states_above_valence_top_eV": 1.48, "tensile_surface_stress_averaged_over_directions_N_per_m": -0.7, "outer_atoms_move_out_from_slab_middle_A": {"O": 0.07}}, "structure": {"cell": {"a": 11.372, "c": 4.651}, "sites": [["Ca", "4g", 0.1648, 0.6648, 0], ["Ge", "2d", 0, 0.5, 0.5], ["Ge", "4g", 0.3664, 0.8664, 0], ["Ge", "8i", 0.0666, 0.1875, 0.4904], ["O", "8i", 0.001, 0.3833, 0.2519], ["O", "8i", 0.0279, 0.2806, 0.7759], ["O", "8i", 0.0678, 0.8598, 0.3387], ["O", "8i", 0.1698, 0.2343, 0.2311]], "relaxed_in": "r²SCAN", "starting_structure": "a measured one from the Crystallography Open Database", "slab": {"atoms": 100, "thickness_A": 22.7, "surface_cell": {"a": 4.65, "b": 11.37, "gamma": 90.0}}}, "ground_state": {"method": "r²SCAN", "program": "dft", "energy_above_hull_meV_per_atom": 2, "magnetic_order": "none"}, "notes_on_the_results": {"notes": ["Relaxing moves Ge atoms by up to 1.4 Å, so the values are of a face that has rearranged, and may no longer end as it was cut.", "The surface energy isn't converged with thickness: a thinner slab gives 1.62 J/m².", "The face's states suggest that broken Ge–O bonds are left dangling, and a face that rebonds can have a far lower energy and other band edges.", "The gap at the face isn't converged with thickness: a thinner slab's is at most 1.89 eV.", "The surface stress isn't converged with thickness: a thinner slab gives 0.3 N/m.", "Another cut of this face, which the learned potential puts about as low or lower, wasn't calculated to the end or failed a check."]}, "run_times": {"this_property": ["The learned potential PET-OMat, first guess at the structure, which DFT may not use (50 atoms): 13 s on 4 vCPUs (Intel Xeon).", "The learned potential PET-OMat, screening and relaxations of candidate slabs, 4 runs: from 3.4 min (at most 128 atoms, 1 face) to 10 min (at most 200 atoms, 7 faces) on 16 vCPUs, summing to 23 min.", "r²SCAN single point, 14 runs: from 15 s (100 atoms, 3 k-points, cell with vacuum) to 21 min (250 atoms, 20 k-points, cell with vacuum) on 16 vCPUs, summing to 48 min.", "r²SCAN single point, 4 runs (50 atoms): from 43 s (6 k-points, cell with vacuum) to 74 s (30 k-points) on 4 vCPUs, summing to 4.2 min.", "r²SCAN relaxation in a fixed cell (150 atoms, 4 k-points, cell with vacuum, 5 steps): 7 s on one H100 GPU.", "r²SCAN relaxation in a fixed cell, 5 runs (cell with vacuum): from 33 s (50 atoms, 8 k-points, 6 steps) to 4.7 min (250 atoms, 4 k-points, 6 steps) on 16 vCPUs (AMD EPYC), summing to 9.3 min.", "r²SCAN single point with band energies, 3 runs (cell with vacuum): from 3.1 min (100 atoms, 10 k-points, bands at 22 k-points) to 8.9 min (250 atoms, 4 k-points, bands at 12 k-points) on 16 vCPUs (AMD EPYC), summing to 16 min.", "r²SCAN single point with band energies, 2 runs (50 atoms, bands at 1 k-point): 31 s (8 k-points) and 39 s (12 k-points) on 4 vCPUs (AMD EPYC).", "HSE06 single point with band energies (50 atoms, 8 k-points, bands at 1 k-point): 95 s on 16 vCPUs (AMD EPYC).", "HSE06 single point (150 atoms, 2 k-points, cell with vacuum): 2.3 h on 32 vCPUs (Intel Xeon).", "HSE06 single point, 2 runs (cell with vacuum): 10 min (50 atoms, 6 k-points) and 51 min (100 atoms, 3 k-points) on 16 vCPUs (AMD EPYC).", "Together these used 115 vCPU-hours and 7 s of an H100.", "These runs were for 4 cuts of its faces together."]}}